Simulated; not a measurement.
{"property": "adsorption energy", "adsorbate": "Hhfac", "adsorbate_name": "hexafluoroacetylacetone (enol)", "adsorbate_formula": "C5H2F6O2", "surface": "bare Rh(111)", "series": ["Adsorption of the β-diketones on bare Rh(111), changing the end groups", "Adsorption of Hhfac on the close-packed faces of bare metals, changing the metal"], "definition": "The energy of the slab with one adsorbate, less those of the relaxed clean slab and the free adsorbate, so that a negative one means binding. It has no zero-point, thermal or spin–orbit term.", "method": "Plane-wave PAW DFT, with a dipole correction and Gaussian smearing of 0.2 eV, extrapolated to none. r²SCAN+rVV10 relaxed the slabs at a cutoff of 570 eV with a shifted 2×2 mesh, and their energies are single points with a Γ-centred 3×3 mesh. rev-vdW-DF2 and vdW-DF2 each relaxed the lowest structure and its references again, with no search of its own (so a looser form may be lower in it) and with the slab scaled to its own lattice, at 510 eV (570 for vdW-DF2). The free adsorbate is in a box, at Γ with 0.01 eV of smearing, relaxed from a conformer that the learned potential OrbMol chose. The DFT code's cutoffs are the middle of a smooth edge, and its single points have its search for lower electronic states. The slab's runs have no spin, though r²SCAN+rVV10 would lower the clean one's free energy at this smearing by 0.10 eV by making it magnetic, which is probably an artefact.", "slab": "The slab was cut from the bulk crystal, with 4 atomic layers. The lowest 2 are held at the bulk's places. Its cell has 64 Rh, and one adsorbate on one side, which is 1.01 per nm².", "search": "The learned potential PET-MAD with D3 and another learned potential proposed poses from 240 starts and 48 further moves. DFT took a few steps in 10 trials, and went on to relax 2. The search was for the whole molecule, and didn't look for its reactions, whose products may lie much lower. Starts were put in contact, so a barrier may lie between the gas and a structure here.", "known_errors": "Against 16 measured energies of NH₃ and small organic molecules on Cu, Ag, Au and Pt, r²SCAN+rVV10 failed our check. It missed them by 0.22 eV on average (31% of their mean), always binding too strongly, and changes between like cases by 0.22 eV (42%). The other methods' errors in the energies were 11% in rev-vdW-DF2, 34% in vdW-DF2 and 55% in RPBE (4 cases). None of those adsorbates had F. Against the RPA on its own structures, on Cu, Ru, Mo and TiN, r²SCAN+rVV10 bound molecules more strongly by 0.42 eV on average (44%, in 38 cases), and atoms and radicals by 0.45 eV (12%, in 17). rev-vdW-DF2 did so by 21% and 13%. In 70 random cases, two searches that were at least as thorough as this one differed by over 0.05 eV in five (by up to 1.2 eV, or about 50%), and in a sixth only one of them found a minimum with the molecule whole. So a lower structure is missed in a few per cent or more. In 25 cases, 1.3 to 2 times the area moved the energy by 0.02 eV on average (1%), and 0.19 at most. On ten metallic faces two more held layers moved CO's and O's energies by 0.06 eV on average (2%), and by 0.13 at most.", "adsorption_energy_eV": {"r²SCAN+rVV10": -2.51, "rev-vdW-DF2": -1.89, "vdW-DF2": -0.83}, "agreement": "The 3 functionals agree on the sign. They span 1.68 eV, or 67% of r²SCAN+rVV10's value.", "log10_of_the_desorption_rate_per_s": {"about": "Only an estimate, which takes the binding energy for the barrier. Its prefactor of 1e16 per second is assumed, and could be off by two or three powers of ten. Each 0.1 eV of error in the energy is about another, and r²SCAN+rVV10 mostly binds too strongly, so the true rate is probably higher, and may lie outside the range. A reaction may come first.", "150 °C": {"r²SCAN+rVV10": -14, "range_over_the_functionals": [-14, 6]}, "300 °C": {"r²SCAN+rVV10": -6, "range_over_the_functionals": [-6, 9]}}, "in_r²SCAN+rVV10": {"geometry": {"about": "A bond here is a distance within 0.4 Å of the sum of two covalent radii, or 0.3 Å with H.", "binding": "3 of its C are each bonded to 1 Rh of the surface; 2 of its O are each bonded to 1 Rh of the surface.", "bonds_to_the_surface": {"adsorbate C (which had bonds to 2 C and 1 O) to surface Rh": {"ang": [2.08, 2.12], "bond_index_ICOBI": [0.48, 0.52]}, "adsorbate O (which had bonds to 1 C) to surface Rh": {"ang": [2.05], "bond_index_ICOBI": [0.36]}, "adsorbate C (which had bonds to 2 C and 1 H) to surface Rh": {"ang": [2.17], "bond_index_ICOBI": [0.38]}, "adsorbate O (which had bonds to 1 C and 1 H) to surface Rh": {"ang": [2.36], "bond_index_ICOBI": [0.16]}}, "height_of_its_lowest_O_over_the_outermost_Rh_ang": 1.97, "its_most_changed_bonds_free_and_adsorbed_ang": {"C–O": [[1.233, 1.368], [1.307, 1.399]], "C–C": [[1.363, 1.437], [1.428, 1.473], [1.541, 1.524], [1.518, 1.515]], "C–F": [[1.324, 1.342], [1.338, 1.353], [1.337, 1.344], [1.345, 1.347]]}, "largest_move_in_the_slab_but_for_H_ang": {"Rh": 0.19}, "shortest_distance_to_its_periodic_images_ang": 3.87}, "parts_of_the_energy_eV": {"straining_the_slab": 0.31, "straining_the_adsorbate": 2.17, "between_its_periodic_images_without_the_slab": -0.01, "joining_the_two_in_those_shapes": -4.98}, "rVV10's_term_within_the_whole_eV": -0.9, "bader_charges_e": {"net_on_the_adsorbate's_atoms": -0.79, "at_its_closest_bonds_before_and_after": {"adsorbate C (which had bonds to 2 C and 1 O)": [0.7, 0.47], "adsorbate O (which had bonds to 1 C)": [-1.15, -1.07], "adsorbate C (which had bonds to 2 C and 1 H)": [0.01, -0.09], "adsorbate O (which had bonds to 1 C and 1 H)": [-1.16, -1.12]}}, "dipole_of_the_free_adsorbate_debye": 0.79, "work_function_clean_and_covered_eV": [5.23, 5.39], "d_band_centre_of_the_clean_site_from_the_fermi_level_eV": {"Rh": -1.91}, "other_relaxed_structures": [{"binding": "3 of its C are each bonded to 1 Rh of the surface; 2 of its O are each bonded to 1 Rh of the surface.", "closest_bonds": ["adsorbate C (which had bonds to 2 C and 1 O) to surface Rh, 2.09 Å", "adsorbate C (which had bonds to 2 C and 1 O) to surface Rh, 2.14 Å"], "energy_from_the_same_zero_eV": -2.47}], "structure": {"about": "In Å, from the slab's nearest atom, with z along the outward normal.", "cell_ang": [[10.714, 0.0, 0.0], [-5.357, 9.279, 0.0], [0.0, 0.0, 27.0]], "adsorbate": ["O -0.41 -0.31 1.98", "C -0.67 -1.65 2.04", "C 0.52 -2.51 2.13", "C 1.86 -1.98 2.16", "O 2.12 -0.61 2.28", "C 2.88 -2.73 2.98", "F 2.76 -4.06 2.84", "F 2.75 -2.45 4.28", "F 4.15 -2.40 2.64", "C -1.74 -1.95 3.09", "F -1.30 -1.61 4.31", "F -2.87 -1.26 2.87", "F -2.05 -3.26 3.13", "H 0.38 -3.51 2.52", "H 1.21 -0.19 2.32"], "nearest_atoms_of_the_slab": ["Rh 0.00 0.00 0.00", "Rh 1.46 -2.43 0.17", "Rh -1.27 -2.34 0.13", "Rh 2.74 -0.06 0.07", "Rh 4.14 -2.39 -0.02", "Rh 0.06 -4.72 -0.02", "Rh 2.75 -4.73 -0.01", "Rh -2.66 -0.03 -0.02", "Rh -3.94 -2.38 -0.01", "Rh -1.29 2.29 -0.02", "Rh 1.41 2.29 -0.01", "Rh -2.61 -4.68 0.00", "Rh 5.44 -4.71 -0.02", "Rh 5.42 -0.05 -0.01"]}}, "as_the_other_functionals_relaxed_it": {"rev-vdW-DF2": {"lattice_longer_by_percent": 0.6, "bond_from_its_C_to_Rh_ang": 2.1}, "vdW-DF2": {"lattice_longer_by_percent": 4.3, "binding": "3 of its C are each bonded to 1 Rh of the surface; 1 of its O is bonded to 1 Rh of the surface.", "bond_from_its_C_to_Rh_ang": 2.22}}, "orbital_levels_from_the_vacuum_eV": {"about": "An empty level within 1.2 eV of the vacuum is left out.", "r²SCAN+rVV10": {"free_adsorbate": {"highest_filled": -7.6, "lowest_empty": -3.84}}}, "runs_below": "They are those on the slab with its adsorbate, and any that ran out of memory. The references' had like inputs, and are left out with their warnings. The first steps were stopped after six on purpose, which the DFT code can call a failure.", "run_times": ["relaxations with a learned potential, and not DFT (79 atoms): 31 s on one shared H100.", "search for poses with the learned potential PET-MAD-S 1.6.0 and D3 (79 atoms): 1,319 s on 16 vCPUs (AMD EPYC).", "r²SCAN+rVV10 first steps from several poses in the DFT code, 3 runs (79 atoms): 716 to 859 s each on 8 vCPUs (AMD EPYC, Intel Xeon).", "r²SCAN+rVV10 relaxation (79 atoms): 589 s on 8 vCPUs (Intel Xeon).", "r²SCAN+rVV10 single point, 2 runs (79 atoms): 600 to 1,170 s each on 8 vCPUs (Intel Xeon).", "rev-vdW-DF2 relaxation (79 atoms): 340 s on 8 vCPUs (Intel Xeon).", "rev-vdW-DF2 single point (79 atoms): 154 s on 8 vCPUs (Intel Xeon).", "vdW-DF2 relaxation (79 atoms): 297 s on 8 vCPUs (AMD EPYC).", "vdW-DF2 single point (79 atoms): 296 s on 8 vCPUs (Intel Xeon)."]}